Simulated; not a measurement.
{"formula": "GeO2", "space_group": "P4_2/mnm", "property": "a dopant's or impurity's charge states, levels and formation energy", "of": {"defect": "interstitial Cl"}, "series": ["Guests between the atoms in GeO2 (P4_2/mnm)", "Cl between the atoms in different crystals"], "results": {"r²SCAN": {"method": {"name": "r²SCAN supercell at one k-point, searched from several starting structures in PBEsol, with more supplied afterwards, corrected for its size, and set against HSE06's band edges, with the energies of the states that are stable or nearly so from a larger supercell of 234 atoms", "program": "VASP 6.6.1 for the supercells and the alignment of the band edges, and our DFT code for the host's permittivities, gap in HSE06 and competing phases, with our own scripts for the search, the relaxations and the size correction", "known_error": "As it's run here, against 10 measured levels of interstitials (all in Si or Ge), this method was 0.08 eV off on average, or 7% of the gap (18% at worst), where guessing mid-gap is 27% off. Any that it didn't find in the gap (2) count as at its edge. That passed our mark. The tests of the method as it's run here weren't blind: the calculation, and our rules for which values count, were refined after results on those cases had been seen, though nothing was fitted to them. Formation energies were checked only for 8 interstitial 3d metals in Si, and were 0.43 eV (16%) from measured ones on average, and mostly too low.", "formation_energies": "They are VASP's, all lowered by 0.46 eV, which is our DFT code's difference from it on single points at a charge of +1, each with its own elements. That is because VASP's PAW files here are lighter. At a charge of −1 the shifted energy still lies about 0.30 eV below our DFT code's. The codes' difference can change with the guest's valence and bonds, so at another charge most of that shift may not apply."}, "values": {"host_band_gap_in_HSE06_eV": 3.76, "stable_charges": [3, 1, -1], "further_charges_may_be_stable": true, "transition_levels": [{"charges": "+3/+1", "above_valence_band_eV": 1.01, "below_conduction_band_eV": 2.75}, {"charges": "+1/-1", "above_valence_band_eV": 3.41, "below_conduction_band_eV": 0.35}], "formation_energy_with_fermi_level_at_valence_band_top_eV": {"+3": 4.81, "+2": 6.0, "+1": 6.82, "-1": 13.63}, "formation_energy_with_fermi_level_in_mid_gap_eV": 8.7, "growth_for_these_energies": {"favours_the_defect": "most", "chemical_potentials_from_elements_at_0_K_eV": {"Cl": -1.2}, "in_equilibrium_with": ["Cl₂ gas at 1000 K and 1 bar"]}}, "bader_charges": {"method": "Bader's partition of r²SCAN's density in our DFT code, on VASP's structures and spins, in units of e. They are usually much smaller than formal charges.", "by_the_cell's_charge": {"+3": {"guest": 0.98, "nearest_neighbours": [{"element": "O", "count": 3, "mean_charge": -0.99, "in_the_perfect_crystal": -1.3}]}, "+1": {"guest": -0.56, "nearest_neighbours": [{"element": "Ge", "count": 3, "mean_charge": 2.56, "in_the_perfect_crystal": 2.61}, {"element": "O", "count": 3, "mean_charge": -1.05, "in_the_perfect_crystal": -1.3}]}, "−1": {"guest": -0.59, "nearest_neighbours": [{"element": "Ge", "count": 4, "mean_charge": 2.52, "in_the_perfect_crystal": 2.61}, {"element": "O", "count": 5, "mean_charge": -1.26, "in_the_perfect_crystal": -1.3}]}}}, "second_code": {"method": "Our DFT code repeated the stable states in r²SCAN as single points on VASP's structures and spins, with its own PAW files and its own energies of the elements. It then searched each for a lower electronic state, with the spin free and the atoms held. The structures, the band edges, any change in a larger supercell and any hydrogen-like estimate are taken from the first calculation, so those aren't checked.", "levels_above_valence_band": {"(+3/+1)": {"VASP_eV": 1.01, "dft_eV": 0.96, "difference_as_percent_of_the_gap": -1.1}, "(+1/−1)": {"VASP_eV": 3.41, "dft_eV": 3.55, "difference_as_percent_of_the_gap": 3.9}}, "formation_energy_from_the_elements_in_mid_gap": {"dft_eV": 7.5, "difference_as_percent": -5.8}, "search_by_charge": {"+3": "It found no state more than 0.05 eV lower.", "+1": "It found no state more than 0.05 eV lower.", "−1": "It found no state more than 0.05 eV lower."}}, "g0w0": {"method": "Our DFT code ran G₀W₀ from r²SCAN, without spin–orbit coupling, on the host's own cell, with a k-mesh of 5×3×3, and on the defect's closed shells, with the supercell's 96 sites and one k-point. A closed shell's quasiparticle gives the level with the atoms held, and our own code corrects that for the cell's size, taking its charge as a point. VASP's energy of the relaxation that follows is added where an electron leaves, and subtracted where one arrives. A level that takes several electrons at once is the mean of its steps. These levels weren't converged in the cell's size or checked against measurements, and a d or f level can depend strongly on the functional from which G₀W₀ starts.", "host's_gap_eV": 4.47, "levels": {"(+3/+1)": {"r²SCAN's_level_as_percent_of_HSE06's_gap": 27, "G₀W₀'s_level_above_its_valence_band_eV": 0.98, "as_percent_of_its_gap": 22, "steps": [{"from_charge": 3, "to_charge": 2, "G₀W₀'s_level_with_the_atoms_held_eV": 4.02, "r²SCAN's_relaxation_energy_eV": 2.4, "change_in_a_larger_supercell_eV": -0.13}, {"from_charge": 1, "to_charge": 2, "G₀W₀'s_level_with_the_atoms_held_eV": -0.07, "r²SCAN's_relaxation_energy_eV": 0.71, "change_in_a_larger_supercell_eV": -0.17}]}}}}, "HSE06": {"method": {"name": "HSE06 supercell at one k-point, with the atoms relaxed from where r²SCAN left them after a search in PBEsol, and from the structures that were supplied afterwards, and corrected for its size, with r²SCAN's changes of energy in a larger supercell of 234 atoms", "program": "Our DFT code, after the semilocal runs in VASP 6.6.1, with our own scripts for the search, the relaxations and the size correction", "known_error": "As it's run here, against 9 measured levels of interstitials (all in Si or Ge), this method was 0.13 eV off on average, or 12% of the gap (28% at worst), where guessing mid-gap is 26% off. Any that it didn't find in the gap (2) count as at its edge. That missed our pass mark, since it lacked over a fifth of the levels. It gave no value for 1 more. The tests of the method as it's run here weren't blind: the calculation, and our rules for which values count, were refined after results on those cases had been seen, though nothing was fitted to them."}, "values": {"host_band_gap_eV": 3.78, "stable_charges": [3, 1, -1], "further_charges_may_be_stable": true, "transition_levels": [{"charges": "+3/+1", "above_valence_band_eV": 0.96, "below_conduction_band_eV": 2.81}, {"charges": "+1/-1", "above_valence_band_eV": 3.62, "below_conduction_band_eV": 0.16}]}}, "DD-RSH-CAM": {"method": {"name": "DD-RSH-CAM supercell at one k-point, with the atoms relaxed from where r²SCAN left them after a search in PBEsol, and from the structures that were supplied afterwards, and corrected for its size, with r²SCAN's changes of energy in a larger supercell of 234 atoms", "program": "Our DFT code, after the semilocal runs in VASP 6.6.1, with our own scripts for the search, the relaxations and the size correction", "known_error": "As it's run here, against 9 measured levels of interstitials (all in Si or Ge), this method was 0.23 eV off on average, or 20% of the gap (54% at worst), and mostly too high, where guessing mid-gap is 26% off. Any that it didn't find in the gap (2) count as at its edge. That missed our pass mark, since it lacked over a fifth of the levels. It gave no value for 1 more. The tests of the method as it's run here weren't blind: the calculation, and our rules for which values count, were refined after results on those cases had been seen, though nothing was fitted to them."}, "values": {"host_band_gap_eV": 5.19, "stable_charges": [3, 1, -1], "further_charges_may_be_stable": true, "transition_levels": [{"charges": "+3/+1", "above_valence_band_eV": 1.82, "below_conduction_band_eV": 3.38}, {"charges": "+1/-1", "above_valence_band_eV": 4.88, "below_conduction_band_eV": 0.32}]}}}, "formation_energy_from_the_elements_in_mid_gap": {"about": "The guest comes from its element at 0 K, and any atom that it replaces returns to its own, so no compound limits their chemical potentials. The Fermi level is in the middle of HSE06's gap, and each method has its own lowest charge there. The elements have r²SCAN's structures and magnetic orders in each method, but for weak moments and moves worth under 0.05 eV, and any change that r²SCAN found in a larger supercell is added in each. Unless it's noted otherwise, the r²SCAN and rev-vdW-DF2 values are VASP's, shifted by our DFT code's difference from it on single points in r²SCAN. The HSE06 value comes from the same code and supercells as its levels, with no dispersion forces. The rev-vdW-DF2 value comes from single points in VASP on r²SCAN's structures and spins, at each charge within 0.5 eV of the lowest in r²SCAN. HSE06's and rev-vdW-DF2's formation energies haven't been checked against measurements. The shift of VASP's values is 0.46 eV downwards.", "r²SCAN": {"program": "VASP, shifted towards our DFT code", "charge": 1, "energy_eV": 7.5}, "HSE06": {"program": "our DFT code", "charge": 1, "energy_eV": 7.5, "by_charge_with_fermi_level_at_valence_band_top_eV": {"+3": 3.68, "+1": 5.61, "−1": 12.85}}, "rev-vdW-DF2": {"program": "VASP, shifted towards our DFT code", "charge": 1, "energy_eV": 7.4}, "agreement": {"on_the_sign": "they agree", "spread_eV": 0.1, "spread_as_percent_of_the_mean_size": 1}}, "explaining_quantities": {"about": "These are for the first supercell, and the charges that came out stable, except those whose energy is only an estimate. Each functional relaxes from the last one's structure, and stops once it's predicted to gain under 8 meV more (16 in r²SCAN, after its first step), so distances may be a few hundredths of an Å off its own minimum, or still the last one's. One k-point can split bonds that should be equal, by as much as 6% for a soft centre in a narrow gap, and so a splitting of that size doesn't show a real distortion. A guest's move off its site may be false too. Orbitals are Kohn–Sham ones at the supercell's one k-point, which misses the band edges, and count from that functional's own valence-band top with no correction for the cell's charge, so they aren't transition levels. The nearest atoms needn't all be bonded.", "host_band_edges_on_r²SCAN's_structure_with_the_mean_potentials_aligned": {"r²SCAN": {"valence_band_top_eV": 0.0, "conduction_band_bottom_eV": 2.48}, "HSE06": {"valence_band_top_eV": -0.94, "conduction_band_bottom_eV": 2.82}}, "host_static_permittivity_in_r²SCAN_principal_values": [10.5, 14.3, 14.3], "r²SCAN": {"moments_and_shares": "within VASP's atomic spheres", "by_charge": {"+3": {"nearest_atoms_Å": {"O": [1.7, 1.76, 1.77, 2.56]}, "largest_move_of_a_host_atom_Å": 1.73, "the_cell's_moment_μB": 0, "highest_filled_orbital": {"eV": -0.28, "percent_on_the_guest": 2}, "lowest_empty_orbital": {"eV": 2.71, "percent_on_the_guest": 43}}, "+1": {"nearest_atoms_Å": {"Ge": [2.2, 2.2, 2.23], "O": [2.59, 2.65, 2.68, 2.68, 2.73, 2.74]}, "largest_move_of_a_host_atom_Å": 2.78, "the_cell's_moment_μB": 0, "highest_filled_orbital": {"eV": 0.21, "percent_on_the_guest": 0}, "lowest_empty_orbital": {"eV": 3.52, "percent_on_the_guest": 1}}, "-1": {"nearest_atoms_Å": {"Ge": [2.17, 2.28, 2.48, 2.58], "O": [2.24, 2.27, 2.32, 2.33, 2.59, 2.69]}, "largest_move_of_a_host_atom_Å": 0.73, "the_cell's_moment_μB": 0, "highest_filled_orbital": {"eV": 1.26, "percent_on_the_guest": 26}, "lowest_empty_orbital": {"eV": 3.55, "percent_on_the_guest": 0}}}}, "HSE06": {"moments_and_shares": "Hirshfeld's and Voronoi's, in our DFT code", "by_charge": {"+3": {"nearest_atoms_Å": {"O": [1.62, 1.73, 1.76], "Ge": [2.51]}, "largest_move_of_a_host_atom_Å": 1.5, "the_cell's_moment_μB": 0, "highest_filled_orbital": {"eV": -0.11, "percent_on_the_guest": 18}, "lowest_empty_orbital": {"eV": 4.6, "percent_on_the_guest": 29}}, "+1": {"nearest_atoms_Å": {"Ge": [2.2, 2.21, 2.23], "O": [2.59, 2.67, 2.68, 2.69, 2.73, 2.74]}, "largest_move_of_a_host_atom_Å": 2.79, "the_cell's_moment_μB": 0, "highest_filled_orbital": {"eV": 0.23, "percent_on_the_guest": 1}, "lowest_empty_orbital": {"eV": 4.88, "percent_on_the_guest": 2}}, "-1": {"nearest_atoms_Å": {"Ge": [2.15, 2.28, 2.57, 2.65], "O": [2.22, 2.27, 2.32, 2.35, 2.56]}, "largest_move_of_a_host_atom_Å": 0.77, "the_cell's_moment_μB": 0, "highest_filled_orbital": {"eV": 1.57, "percent_on_the_guest": 28}, "lowest_empty_orbital": {"eV": 4.91, "percent_on_the_guest": 1}}}}, "DD-RSH-CAM": {"moments_and_shares": "Hirshfeld's and Voronoi's, in our DFT code", "by_charge": {"+3": {"nearest_atoms_Å": {"O": [1.6, 1.71, 1.77], "Ge": [2.47]}, "largest_move_of_a_host_atom_Å": 1.47, "the_cell's_moment_μB": 0, "highest_filled_orbital": {"eV": 0.15, "percent_on_the_guest": 23}, "lowest_empty_orbital": {"eV": 6.23, "percent_on_the_guest": 15}}, "+1": {"nearest_atoms_Å": {"Ge": [2.2, 2.22, 2.23], "O": [2.58, 2.68, 2.69, 2.7, 2.73, 2.75]}, "largest_move_of_a_host_atom_Å": 2.8, "the_cell's_moment_μB": 0, "highest_filled_orbital": {"eV": 0.29, "percent_on_the_guest": 1}, "lowest_empty_orbital": {"eV": 6.42, "percent_on_the_guest": 2}}, "-1": {"nearest_atoms_Å": {"Ge": [2.14, 2.28, 2.58, 2.67], "O": [2.22, 2.26, 2.32, 2.35, 2.55]}, "largest_move_of_a_host_atom_Å": 0.77, "the_cell's_moment_μB": 0, "highest_filled_orbital": {"eV": 1.85, "percent_on_the_guest": 31}, "lowest_empty_orbital": {"eV": 6.44, "percent_on_the_guest": 1}}}}}, "structure": {"host": {"relaxed_in": "r²SCAN", "relaxed_by": "our DFT code", "cell": {"a": 4.412, "c": 2.87}, "sites": [["Ge", "2a", 0, 0, 0], ["O", "4f", 0.3061, 0.3061, 0]], "starting_structure": "a measured one from the Crystallography Open Database"}, "defect_in_r²SCAN": {"supercell_vectors_Å": [[0.0, 8.823, -5.74], [8.823, 0.0, -5.74], [-8.823, 0.0, -5.74]], "the_16_nearest_atoms_from_the_guest_by_charge_Å": {"+3": [["O", -0.27, -1.68, -0.01], ["O", -0.06, 0.53, 1.68], ["O", -0.06, 0.53, -1.69], ["O", -2.26, 1.21, -0.01], ["O", 2.27, 1.29, -0.01], ["O", -0.34, 2.67, -0.01], ["O", 1.97, -1.14, 1.46], ["O", 1.97, -1.14, -1.47], ["Ge", 2.7, -0.39, 0.0], ["Ge", -1.35, 1.99, 1.46], ["Ge", -1.35, 1.99, -1.48], ["O", -2.51, -1.06, 1.42], ["O", -2.51, -1.06, -1.43], ["Ge", 1.03, -0.28, 2.91], ["Ge", 1.03, -0.28, -2.92], ["Ge", -1.26, -2.5, 1.48]], "+1": [["Ge", 1.52, 1.58, 0.11], ["Ge", -1.07, -0.96, 1.67], ["Ge", -1.29, -1.12, -1.42], ["O", -1.88, -1.78, 0.17], ["O", 0.81, -0.18, -2.52], ["O", 0.24, -2.3, -1.35], ["O", 0.52, 2.27, -1.33], ["O", 2.18, 0.55, 1.55], ["O", 0.45, 2.23, 1.53], ["O", 0.33, -2.24, 1.56], ["O", -2.42, 0.4, -1.32], ["O", -2.3, 0.46, 1.55], ["O", -0.56, -0.01, -2.76], ["O", 2.47, 0.74, -1.25], ["O", -0.09, -0.02, 2.97], ["O", 2.52, -1.66, 0.08]], "-1": [["Ge", 2.07, 0.04, -0.65], ["O", 0.89, -1.9, -0.78], ["O", 1.63, 1.25, 0.97], ["Ge", -0.23, 2.15, 0.75], ["O", -1.46, 1.61, -0.81], ["O", -1.86, -1.15, 0.8], ["Ge", -0.18, -2.36, 0.73], ["Ge", -2.48, -0.08, -0.68], ["O", 1.16, 0.85, -2.16], ["O", 0.66, -1.43, 2.18], ["O", -1.1, 1.26, 2.19], ["O", -1.56, -0.95, -2.11], ["Ge", 2.04, -0.01, 2.21], ["Ge", -0.28, 2.16, -2.13], ["O", 2.84, -0.92, 0.76], ["O", 0.62, 2.98, -0.7]]}}}, "notes": {"on all the methods": ["Charges from +3 to −1 were calculated, in a supercell of 96 atoms whose images lie 10.5 Å apart. There, at one mean-value k-point, away from Γ, VASP relaxed 82 defect structures with PBEsol, and then, with r²SCAN, the best at each charge that the defect held. A relaxation stops, often at its first step in the second functional, once it is predicted to gain under 4 meV more in the first or 8 meV in the second (16 after its first step), and that gain is counted. One that runs out of steps may have up to 50 meV left. The size correction (after Kumagai and Oba) uses a static permittivity of 10.5 to 14.3 by axis. Of the structures in PBEsol, 48 began from random places, at charges of +3, +2, +1 and −1, and eight of these came to no usable end. Where PBEsol left other forms near the best there, the lowest few were relaxed in r²SCAN too. Last, ten in PBEsol began from the best structure of a nearby charge. That stage, with its finds carried to nearby charges, lowered the first supercell's own state by 0.09 eV at +1. Since the first supercell's size can decide between close structures, two more of them, at charges of +2 and −1, were relaxed in r²SCAN in a larger one too. No clearly lower state came of that. After all that, two more structures were supplied, since other runs of ours suggested a lower state or a further stable charge. At +1 and 0 there were two that we had reached by relaxations, at this charge or others, from a structure that a separate search of ours by DFT had found for the same defect in another supercell. Each was relaxed in r²SCAN in the first supercell and, if it was sound there, in the larger one, which decides. That lowered r²SCAN's own state by 0.40 eV at +1. At 0 it came to no usable end in r²SCAN. Each form that we had reached so was also tried in PBEsol at any nearby charge where it seemed promising, and only the best were supplied.", "But for what was supplied, only its likeliest places and some random ones were calculated, so a lower one may have been missed.", "A guest that takes a host atom's site, and leaves that atom between the others, can count as this defect too, but the search often misses such forms. The values aren't compared with those of the two as separate defects, which may cost less.", "At a charge of +1 it has in effect taken one O's site in the first supercell, so the atom without a site is the host's.", "Only the nearest neighbours are listed, so longer bonds may be left out.", "Every value leaves out spin–orbit coupling, which in r²SCAN hardly changes the host's gap.", "The host was relaxed with its symmetry kept. On a coarser k-mesh that both codes took, VASP's gap with the supercell's PAW files differs from our DFT code's in HSE06 by −0.042 eV (−1.1%), and in DD-RSH-CAM by −0.134 eV (−2.6%). The conduction-band bottom is set by our DFT code's gap, so depths below it from VASP's cells would change by as much against VASP's own.", "DD-RSH-CAM's share of exact exchange comes from the electronic permittivity in r²SCAN, and wasn't made self-consistent. Fitted to the screening in the random-phase approximation on r²SCAN's bands, its inverse range is 1.53 Å⁻¹.", "The search can still miss a lower structure. In 91 settled defects of a random sample, twelve further random starting structures at each charge that they held lowered the least energy at some Fermi level by over 0.1 eV in 11, in r²SCAN's first supercell. The median of those falls was 0.4 eV (17% of the gap), and the largest 1.9 eV. Counting unstable charges too, 27 of 424 states fell by over 0.1 eV. This record's values include no such further random structures.", "At a charge of +1, the stage with random starts replaced the search's earlier state, for a gain of under 0.5 eV. That earlier state didn't go on to any larger supercell or hybrid, where it could be the lower. ", "To scale any error here, 0.1 eV is 2.7% of this crystal's gap in HSE06. The tests and other runs of ours that the methods' notes cite mostly used earlier builds of the programs."], "on r²SCAN": ["Aligned by the mean electrostatic potential, HSE06's valence-band top lies 0.94 eV below r²SCAN's, and its conduction-band bottom 0.34 eV above r²SCAN's, whose gap is 2.48 eV with the supercell's settings. Unless it is said below, a deep level stays put while those edges move, so its depth changes by that edge's shift.", "With r²SCAN, VASP also relaxed the states that are stable or nearly so in a larger supercell, of 234 atoms whose images lie 13.5 Å apart, and corrected them likewise. That changed their energies by −0.05 eV at +3, −0.18 eV at +2, −0.34 eV at +1 and −0.38 eV at −1. The results include those changes, while the structures are the first cell's. Any other charge takes the change of the nearest one that was repeated. Counting from the valence-band top, the first cell alone gave (+3/+1) at 1.15 eV; (+1/−1) at 3.42 eV. A still larger cell might move (+3/+1) and the formation energy by up to as much again, either way.", "The level (+3/+1) takes more than one electron at once (negative U), and there the charge +2 lies 0.18 eV higher. The level (+1/−1) takes more than one electron at once (negative U), and there the charge 0 lies 0.33 eV higher by a hydrogen-like estimate.", "At a charge of −1, it has 4 Ge at 2.17 to 2.58 Å and 5 O at 2.24 to 2.59 Å, and 2 O atoms have moved 0.6 to 0.7 Å away from it. At a charge of +1, it has 3 Ge at 2.20 to 2.23 Å and 3 O at 2.59 to 2.68 Å, and one O atom has moved 2.8 Å away from it, and two O have formed a bond of 1.40 Å. At a charge of +3, it has 3 O at 1.70 to 1.77 Å, and one Ge atom has moved 1.7 Å away from it.", "From its element at 0 K, whatever else that would form, it costs 1.20 eV less.", "The study stops at a charge of +3, though the defect may have more electrons to lose. So a level may be missing, and the formation energy too high where the Fermi level is low.", "Cl₂ is taken as no richer than at 1000 K and 1 bar, and all else is at 0 K.", "The size correction reaches 1.9 eV in the first supercell, so the energy at a charge of +3 is less sure. HSE06 often makes so wide a gap too narrow, by a few tenths of an eV or, in the widest, by over 2 eV, so levels may lie further from one edge or both than is given, and one just inside the true gap may be missed. The edges' error also passes into the formation energies of charged states, and of those with a shallow or localised carrier.", "The chemical potentials rest on energies at 0 K in r²SCAN, by our DFT code, of the elements, the host and any competing phases, each relaxed within its symmetry and searched for lower magnetic states in small cells. Those phases were picked from lists of known and predicted crystals by earlier calculations and learned potentials' estimates, so one may have been missed. Unmeasured cells that seem to be only the host with a little of the guest weren't counted.", "Between the charges +1 and −1 this Cl's Bader charge changes by only 0.03 e, so the carriers that make that difference probably lie mostly on the host's atoms."], "on HSE06": ["Our DFT code then relaxed the perfect cell and eight of the defect's structures in HSE06, on the same lattice. The perfect cell's atoms moved by up to 0.01 Å, which gained 0.04 eV, and the defect's structures were given the same moves beforehand. The valence-band top and the gap of 3.78 eV are HSE06's by our DFT code for the crystal's own cell, whose atoms were relaxed likewise, but on a k-mesh and with its symmetry kept. That widened the gap by 0.02 eV.", "At each structure's end our DFT code searched for a lower electronic state, with the net spin free. The atoms were held in that search, so it can miss a state that is lower only once they have moved. For the states that count it found none more than 0.03 eV lower.", "Last, this hybrid relaxed the defect straight from each supplied structure. At +1 that gave the state that counts, whose gain on relaxing is from there. At 0 that came to no usable end.", "With r²SCAN, VASP also relaxed the states that are stable or nearly so in a larger supercell, of 234 atoms whose images lie 13.5 Å apart, and corrected them likewise. That changed their energies by −0.05 eV at +3, −0.18 eV at +2, −0.34 eV at +1 and −0.38 eV at −1. HSE06 wasn't run in that cell, and its energies at those charges are given the same changes. A still larger cell might move a level by up to as much again, either way. Any other charge takes the change of the nearest one that was repeated.", "As the Fermi level rises through the gap, the defect's charge goes from +3 to +1, then −1. (+3/+1) lies 0.96 eV above the valence-band top and 2.81 eV below the conduction-band bottom. It takes more than one electron at once (negative U), and there the charge +2 lies 0.35 eV higher. (+1/−1) lies 3.62 eV above the valence-band top and 0.16 eV below the conduction-band bottom. It takes more than one electron at once (negative U), and there the charge 0 lies 0.13 eV higher by a hydrogen-like estimate.", "Counting from the valence-band top, the study from r²SCAN's energies, in HSE06's gap of 3.76 eV on r²SCAN's structure, has (+3/+1) at 1.01 eV; (+1/−1) at 3.41 eV.", "At a charge of −1, it has 3 Ge at 2.15 to 2.57 Å and 5 O at 2.22 to 2.56 Å, and one O atom has moved 0.8 Å away from it. At a charge of +1, it has 3 Ge at 2.20 to 2.23 Å and 2 O at 2.59 to 2.67 Å, and one O atom has moved 2.8 Å away from it, and two O have formed a bond of 1.38 Å. At a charge of +3, it has 3 O at 1.62 to 1.76 Å, and one Ge atom has moved 1.5 Å away from it.", "The defect's own relaxation in HSE06 gained 0.24 eV at +3, 0.07 eV at +2, 0.05 eV at +1, 0.13 eV at 0 and 0.08 eV at −1.", "The study stops at a charge of +3, though the defect may have more electrons to lose. So a level may be missing where the Fermi level is low.", "HSE06 often makes so wide a gap too narrow, by a few tenths of an eV or, in the widest, by over 2 eV, so levels may lie further from one edge or both than is given, and one just inside the true gap may be missed."], "on DD-RSH-CAM": ["Our DFT code then relaxed the perfect cell and eight of the defect's structures in DD-RSH-CAM, on the same lattice. The perfect cell's atoms moved by up to 0.01 Å, which gained 0.12 eV, and the defect's structures were given the same moves beforehand. The valence-band top and the gap of 5.19 eV are DD-RSH-CAM's by our DFT code for the crystal's own cell, whose atoms were relaxed likewise, but on a k-mesh and with its symmetry kept. That widened the gap by 0.04 eV. DD-RSH-CAM's share of exact exchange falls from 100% at short range to 25% at long range, which is the inverse of the crystal's electronic permittivity, and is half way between at 0.3 Å.", "At each structure's end our DFT code searched for a lower electronic state, with the net spin free. The atoms were held in that search, so it can miss a state that is lower only once they have moved. For the states that count it found none more than 0.03 eV lower.", "Last, this hybrid relaxed the defect straight from each supplied structure. At +1 that gave the state that counts, whose gain on relaxing is from there. At 0 that came to no usable end.", "With r²SCAN, VASP also relaxed the states that are stable or nearly so in a larger supercell, of 234 atoms whose images lie 13.5 Å apart, and corrected them likewise. That changed their energies by −0.05 eV at +3, −0.18 eV at +2, −0.34 eV at +1 and −0.38 eV at −1. DD-RSH-CAM wasn't run in that cell, and its energies at those charges are given the same changes. A still larger cell might move a level by up to as much again, either way. Any other charge takes the change of the nearest one that was repeated.", "As the Fermi level rises through the gap, the defect's charge goes from +3 to +1, then −1. (+3/+1) lies 1.82 eV above the valence-band top and 3.38 eV below the conduction-band bottom. It takes more than one electron at once (negative U), and there the charge +2 lies 0.42 eV higher. (+1/−1) lies 4.88 eV above the valence-band top and 0.32 eV below the conduction-band bottom. It takes more than one electron at once (negative U), and there the charge 0 lies 0.30 eV higher by a hydrogen-like estimate.", "Counting from the valence-band top, the study from r²SCAN's energies, in HSE06's gap of 3.8 eV, has (+3/+1) at 1.01 eV; (+1/−1) at 3.41 eV. That puts (+3/+1) 2.75 eV and (+1/−1) 0.35 eV below HSE06's conduction-band bottom.", "At a charge of −1, it has 3 Ge at 2.14 to 2.58 Å and 5 O at 2.22 to 2.55 Å, and one O atom has moved 0.8 Å away from it. At a charge of +1, it has 3 Ge at 2.20 to 2.23 Å and 3 O at 2.58 to 2.69 Å, and one O atom has moved 2.8 Å away from it, and two O have formed a bond of 1.36 Å. At a charge of +3, it has 3 O at 1.60 to 1.77 Å, and one Ge atom has moved 1.5 Å away from it.", "The defect's own relaxation in DD-RSH-CAM gained 0.50 eV at +3, 0.15 eV at +2, 0.13 eV at +1, 0.27 eV at 0 and 0.18 eV at −1.", "The study stops at a charge of +3, though the defect may have more electrons to lose. So a level may be missing where the Fermi level is low.", "In our tests on oxides of Zn, Cd or main-group metals, DD-RSH-CAM's gap was usually wider than the measured one, in nine of them by 0.7 eV on average. So this gap may be too wide, and levels may lie nearer one edge or both than is given."]}, "run_times": ["HSE06 single point, with a search for lower states, in our DFT code (96 atoms): 311 s on 8 vCPUs (AMD EPYC).", "HSE06 relaxation, with a search for lower states, in our DFT code, 7 runs (96 to 97 atoms): 208 to 3,327 s each on 8 vCPUs (AMD EPYC, Intel Xeon).", "HSE06 band edges of the host in our DFT code (6 atoms): 5 s on 16 vCPUs (AMD EPYC).", "HSE06 relaxation of the host's own cell in our DFT code (6 atoms): 18 s on 8 vCPUs (AMD EPYC).", "HSE06 band edges of the host in our DFT code (6 atoms): 11 s on 8 vCPUs (AMD EPYC).", "DD-RSH-CAM single point, with a search for lower states, in our DFT code (96 atoms): 430 s on 8 vCPUs (AMD EPYC).", "DD-RSH-CAM relaxation, with a search for lower states, in our DFT code, 7 runs (96 to 97 atoms): 293 to 8,812 s each on 8 vCPUs (AMD EPYC, Intel Xeon).", "DD-RSH-CAM band edges of the host in our DFT code (6 atoms): 8 s on 16 vCPUs (AMD EPYC).", "DD-RSH-CAM relaxation of the host's own cell in our DFT code (6 atoms): 23 s on 8 vCPUs (AMD EPYC).", "DD-RSH-CAM band edges of the host in our DFT code (6 atoms): 26 s on 8 vCPUs (AMD EPYC).", "HSE06 relaxation, with a search for lower states, in our DFT code, 2 runs (97 atoms): 18 to 22 s each on one H100.", "DD-RSH-CAM relaxation, with a search for lower states, in our DFT code, 2 runs (97 atoms): 33 to 34 s each on one H100.", "HSE06 single point of a reference in our DFT code (2 atoms): 6 s on 8 vCPUs (AMD EPYC).", "r²SCAN single point, with a search for lower states, in our DFT code, 4 runs (96 to 97 atoms): 49 to 208 s each on 8 vCPUs (AMD EPYC, AMD EPYC 9755, Intel Xeon).", "r²SCAN single point of a reference in our DFT code (2 atoms): 4 s on 8 vCPUs (AMD EPYC).", "G₀W₀ of the host in our DFT code (6 atoms): 15 s on 16 vCPUs (Intel Xeon).", "G₀W₀ of a doped supercell in our DFT code, 2 runs (97 atoms): 116 to 934 s each on 16 vCPUs (AMD EPYC 9755, Intel Xeon)."]}